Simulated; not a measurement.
{"formula": "BrF", "space_group": "P2_12_12_1", "property": "Bader charges", "method": {"name": "r²SCAN+rVV10, with Bader's analysis of the density", "program": "our DFT code", "known_error": "In our tests on over 100 crystals, our DFT code's and VASP's mean charges of an element differed by 0.01 e in the median, and by about 0.3 e at most, in perchlorates, where our DFT code's match a calculation with all the electrons."}, "notes": ["Sites are numbered by element in the order of the structure's list, and are given only where an element's atoms differ by 0.05 e or more.", "A Bader charge is not an oxidation state: in a salt it's usually smaller, and in an alloy it also counts how the atoms share the space.", "Our own script averages the atoms' charges, and gives any maximum of the density on a bond between two like atoms of a non-metal or metalloid to those atoms.", "The remaining notes are on the crystal's structure and ground state.", "The gap of a halide in r²SCAN+rVV10 is typically 25 to 35% too narrow, by our tests."], "structure": {"cell": {"a": 6.696, "b": 7.721, "c": 6.78}, "sites": [["Br", "4a", 0.0889, 0.0643, 0.1855], ["Br", "4a", 0.1499, 0.7437, 0.7698], ["F", "4a", 0.0361, 0.377, 0.8617], ["F", "4a", 0.1526, 0.3925, 0.4262]], "relaxed_in": "r²SCAN+rVV10", "starting_structure": "a calculated one from the Alexandria database"}, "values": {"mean_charges_e": {"Br": 0.56, "F": -0.56}, "charges_of_unlike_sites_e": {"Br1": 0.22, "Br2": 0.91}, "mean_basin_volumes_Å3": {"Br": 28.1, "F": 15.4}}, "ground_state": {"method": "r²SCAN+rVV10", "program": "our DFT code", "energy_above_hull_meV_per_atom": 36, "magnetic_order": "none"}, "run_times": {"this_property": ["Our DFT code, r²SCAN+rVV10 single point with Bader charges (16 atoms, 120 k-points): 9 s on 16 vCPUs (AMD EPYC)."]}}